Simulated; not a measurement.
{"formula": "GaNb3O9", "space_group": "Pmc2_1", "property": "band gap under pressure", "method": {"name": "r²SCAN, from cells of slightly less and more volume with the shape and atoms relaxed, at 0 K", "program": "dft", "known_error": "In our tests of r²SCAN on nine mostly stiff crystals without moments, the gap's dE/d ln V was on average 1.0 eV from the measured one and its dE/dP 7 meV per GPa, though a soft crystal's error per GPa can be many times that."}, "notes": ["The remaining notes are on the crystal's structure and ground state.", "In a wide-gap oxide of Ti, V, Nb, Ta, Mo or W, the gap in r²SCAN is typically 0 to 15% below the measured edge of absorption, by our tests."], "caution": "Some of these results are doubtful; see the notes after them.", "values": {"gap_slope_with_pressure_meV_per_GPa": 29.5, "gap_slope_with_log_volume_eV": -3.75, "least_direct_gap_slope_with_log_volume_eV": -3.33, "hydrostatic_bulk_modulus_GPa": 127}, "structure": {"cell": {"a": 8.649, "b": 4.851, "c": 7.482}, "sites": [["Ga", "2a", 0, 0.0274, 0], ["Nb", "2b", 0.5, 0.0114, 0.1856], ["Nb", "4c", 0.1914, 0.488, 0.7612], ["O", "2a", 0, 0.2435, 0.3108], ["O", "2a", 0, 0.2571, 0.6676], ["O", "2b", 0.5, 0.1556, 0.9682], ["O", "4c", 0.1582, 0.3023, 0.9905], ["O", "4c", 0.3234, 0.2374, 0.6535], ["O", "4c", 0.3394, 0.2557, 0.3012]], "relaxed_in": "r²SCAN", "starting_structure": "a calculated one from the Open Quantum Materials Database"}, "ground_state": {"method": "r²SCAN", "program": "dft", "energy_above_hull_meV_per_atom": 90, "band_gap_eV": 3.06, "magnetic_order": "none"}, "notes_on_the_results": {"notes": ["With 2% less and more volume (steps of 0.02 in ln V), and the shape and atoms relaxed, the pressure changes by +2.62 and −2.46 GPa, which is a bulk modulus of 127 GPa. Each 1% of volume changes a by 0.29%, b by 0.35% and c by 0.36%.", "The r²SCAN gap changes by +79 meV when squeezed and by −71 meV when stretched, so dE/d ln V is −3.75 eV and dE/dP is 29.5 meV per GPa.", "The least direct gap changes by +68 meV when squeezed and by −65 meV when stretched, so its dE/d ln V is −3.33 eV and its dE/dP is 26.3 meV per GPa.", "Its elastic constants didn't settle whether the structure is mechanically stable, and these results are for it with its symmetry kept.", "The remaining notes are on the crystal's structure and ground state.", "The crystal's relaxation began in space group P2_1 with 26 atoms in the primitive cell, and ended within 0.03 Å of the higher symmetry of space group Pmc2_1."]}, "run_times": {"this_property": ["r²SCAN relaxation in a fixed cell, 9 runs (26 atoms, 144 k-points): from 24 s (1 step) to 97 s (8 steps) on 16 vCPUs (AMD EPYC), summing to 9.1 min.", "r²SCAN single point with band energies, 3 runs (26 atoms, 36 k-points): from 16 s (bands at 48 k-points) to 17 s (bands at 47 k-points) on 16 vCPUs (AMD EPYC), summing to 49 s.", "Together these used 2.6 vCPU-hours."]}}